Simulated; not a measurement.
{"formula": "Na3GdCl6", "space_group": "R3", "property": "band gap", "method": {"name": "HSE06, without phonons or spin–orbit coupling", "program": "dft", "known_error": "In our tests on 19 halides to which it gave over 6 eV, HSE06 was 2 eV narrower than the measured gap on average."}, "notes": ["The least direct gap is taken within one spin.", "HSE06 with spin–orbit coupling isn't set up here for magnets.", "Coordinates of k are in the reciprocal axes of the conventional cell.", "The remaining notes are on the crystal's structure and ground state.", "r²SCAN+rVV10 can choose the wrong magnetic order, or give one to a crystal that really has none."], "caution": "The crystal's structure or ground state is in some doubt; see the notes after the results.", "structure": {"cell": {"a": 6.912, "c": 18.623}, "sites": [["Na", "3a", 0, 0, 0], ["Na", "3a", 0, 0, 0.199], ["Na", "3a", 0, 0, 0.4947], ["Gd", "3a", 0, 0, 0.6926], ["Cl", "9b", 0.0314, 0.3454, 0.7657], ["Cl", "9b", 0.0336, 0.6683, 0.2676]], "relaxed_in": "r²SCAN+rVV10", "starting_structure": "a guess, made by putting other elements into another crystal's structure, and relaxing or resizing it with learned potentials"}, "values": {"band_gap_eV": 6.47, "gap_type": "indirect", "valence_top_at": "Γ", "conduction_bottom_at": "zone-boundary point k = (0, 0.5, 1)", "least_direct_gap_eV": 6.59, "least_direct_gap_at": "zone-boundary point k = (0, 0.5, 1)", "band_gap_with_spin_orbit_eV": null}, "ground_state": {"method": "r²SCAN+rVV10", "program": "dft", "energy_above_hull_meV_per_atom": 15, "band_gap_eV": 4.31, "magnetic_order": "ferromagnetic", "kind_of_order_is_decided_in_this_method": false}, "notes_on_the_results": {"notes": ["Both edges belong to the majority spin.", "The remaining notes are on the crystal's structure and ground state.", "The magnetic order is undecided, since the lowest states are too close to rank with confidence."]}, "run_times": {"this_property": ["HSE06 single point with band energies (10 atoms, 25 k-points, bands at 4 k-points, spin-polarised): 26 s on 16 vCPUs (AMD EPYC)."]}}